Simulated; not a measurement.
{"film": "amorphous In–Zn oxide (In:Zn = 2:1)", "defect": "two H in an oxygen vacancy", "series": "Pairs of H in oxygen vacancies in amorphous In–Zn oxide (In:Zn = 2:1), from site to site", "method": "Plane-wave PAW DFT in our DFT code, at the one k-point (¼, ¼, ¼) and at the film's own fixed lattice. r²SCAN found the structures, with the middle of a smooth cutoff at 330 eV in the searches and then at 540 eV. HSE06, DD-PBE0 and HISS are single points at those structures, at 510 eV. DD-PBE0 has 1/ε∞ = 0.246 of exact exchange, by the film's calculated ε∞, and HISS is a double range-separated hybrid. An even number of electrons was relaxed without spin, and then tested for a lower magnetic state in r²SCAN, but in the hybrids only at saddles with a narrow gap. \"HSE06, relaxed\" is no single point, but has each structure converged again in HSE06. At each charge DFT relaxed starting structures about the site, and for a full shell that stayed there a learned potential proposed more. The lowest form at the site was taken, which needn't be the lowest in the cell. Where hops were searched, it then settled, step by step, into any lower minimum that it reaches with its electrons kept, either over less than 0.2 eV or, if that minimum is no hop away, by a way no higher than its lowest hop. Values are for the settled form unless they say otherwise. At charge 0 only forms with both H on metals were searched, and others may lie lower. At +2, which was searched less widely, the pair is H₂, or one H on metal with a hydroxyl near it. A formation energy has the Fermi level at the conduction edge, counts O from ½O₂ and H from ½H₂ at rest, and has Kumagai and Oba's correction for a charge's images. A level (q/q′) is the Fermi level at which those charges tie. Levels are counted from the same method's conduction edge in the perfect cell, with its atoms at rest, so a negative one is in the gap and a positive one in the band. That edge is at Γ, from a 2×2×2 mesh. Electrons that spread over more than a quarter of the atoms are the band's, and give no value. Atoms' shares and charges, lengths and harmonic wavenumbers are r²SCAN's. A free energy adds the ideal gas and three modes for each atom that comes or goes, and no other change in the film's vibrations or edges. To see whether the glass itself had relaxed, each full shell's form was undone, with any missing O put back in the best of up to 25 holes. A form one hop away wasn't, and may include such a gain. It's the end of one of the lowest few hops, and others may end lower. In, Ga and Zn count as bonded to O within 2.65, 2.35 and 2.5 Å, and to H within 2.45, 2.2 and 2.25. A bond to O is broken or made if it passes that by 0.15 Å on both sides. Coordinates are in Å from the O, the vacant site, the H or the middle of two H.", "film's_making": "The film is modelled by 8 cubic, periodic and stoichiometric cells of 168 atoms, with no surface and no hydrogen of their own. A learned potential cooled each from a melt, at 30 K/ps from 1,900 to 700 K, at no pressure. Most compositions were cooled more slowly, but those like this one then tend to crystallise. r²SCAN relaxed the cells to zero pressure, though a cube keeps a shear stress of about 1 GPa, and aged them: it put a vacancy (neutral, and +2) or a proton at each O, or a hydride beside each metal atom, relaxed, undid that and relaxed again, and kept any form that was over 0.04 eV lower with no O–O or metal–metal bond. A wider search can still find lower ones. A sputtered or ALD film isn't made so, and its structure may differ.", "known_errors": "At 34 sites r²SCAN's search was repeated with twice the effort and another seed. Of their 60 forms, 49 kept their energy within 0.05 eV. Seven came out lower, by up to 0.4 eV (about 30% of r²SCAN's gap), and four higher, by up to 0.75. Forms in five compositions were relaxed again in cells eight times as large, in r²SCAN at the lower cutoff and with no new search. Some bare vacancies then gave their electrons to the band, and fell by 0.4 to 1.5 eV (30% of r²SCAN's gap or more), so the small cell can hold forms that a film wouldn't. They were all three neutral ones whose filled level lay within 0.3 eV of the conduction edge, three of 13 from there to 0.7, and seven of nine at +1 within 0.6, but none of 13 deeper forms. With electrons kept at the defect, 39 levels moved by 0.05 eV (root mean square; 4% of that gap), and 81 formation energies by 0.06, but 20 others, in which more than five atoms move over 0.5 Å, by 0.18 (15%). At the same structures, 16 r²SCAN levels differed in VASP by 0.04 eV, and 40 formation energies by 0.07 (root mean squares; 3 and 5% of the gap). From each method's conduction edge, 29 levels lay on average 0.57 eV higher in r²SCAN than in the RPA with G₀W₀'s edge, and 0.40 higher in HSE06 (19 and 14% of G₀W₀'s gap). DD-PBE0's and HISS's differed from the RPA's by 2 and 5% of it (root mean squares), though their gaps are 17% wider.", "lab_check": "We found no measured thermodynamic level or formation energy of this defect in an amorphous film, so those and their trends with composition are unchecked. HSE06's gap of amorphous InGaZnO₄ is 21% under measured ones, and DD-PBE0's and HISS's are 8 to 9% over.", "cell": {"atoms": "In48 Zn24 O96", "side_Å": 13.08, "film's_density_g/cm³": 6.48}, "site": "cell 8, site 105 (In4), an O that was chosen at random, apart from its cell's others", "that_O_in_the_perfect_film": {"its_metals_(and_how_many_O_each_has)": "In at 2.05 Å (6 O), In at 2.10 Å (6 O), In at 2.20 Å (6 O), In at 2.34 Å (6 O)", "Bader_charge_e": -1.3, "electron's_potential_energy_over_the_mean_at_O_eV": 0.71}, "cell's_gap_eV": {"r²SCAN": 0.83, "HSE06": 1.89, "DD-PBE0": 2.54, "HISS": 2.77, "HSE06, relaxed": 1.99}, "calculated_static_permittivity_in_the_correction": 14.2, "charges": [{"charge": "+2", "starting_structures": "31, of which 1 went to another place or bonding", "hydrogen_is": "one H on metal and a hydroxyl", "hydrogen": [{"nearest_O_Å": 2.453, "its_metals": "In at 1.87 Å (5 O), In at 1.94 Å (5 O)", "other_H_Å": 4.316, "Bader_charge_e": -0.48}, {"nearest_O_Å": 0.986, "next_O_Å": 1.83, "between_those_O_Å": 2.81, "nearest_O's_metals": "In at 2.21 Å (6 O), In at 2.23 Å (5 O)", "other_H_Å": 4.316, "Bader_charge_e": 0.6}], "from_the_chosen_site_Å": 2.27, "film's_change": {"furthest_move": "O by 0.72 Å", "move_over_0.5_Å": "1 O", "bonds_broken": "1 Zn–O", "bonds_made": "1 Zn–O"}, "atoms_within_3.5_Å_xyz": "In -0.09 0.31 -0.71; O -0.88 -1.30 0.45; O 1.73 -0.23 0.50; O -1.12 1.56 0.83; H 0.89 -1.07 -1.65; H -0.89 1.07 1.65; In 0.72 -1.50 1.93; O 0.77 1.77 -1.89; O -1.77 0.57 -2.05; O -0.36 0.03 3.06; In -2.95 -0.94 0.62; In -0.75 -3.28 -0.47; O 1.34 -3.12 0.67", "H's_wavenumbers_cm⁻¹": [3312, 1598, 1149, 814, 808, 640], "formation_energy_eV": {"r²SCAN": 0.6, "HSE06": 0.74, "DD-PBE0": 1.32, "HISS": 1.69, "HSE06, relaxed": 0.81}, "of_which_the_images'_correction_in_r²SCAN_eV": 0.38, "to_add_for_a_free_energy_eV": {"for its O, against 0.2 bar of O₂": {"100 °C": -0.39}, "for its H, against 0.05 bar of H₂": {"100 °C": 0.75}, "note": "Those two gases can't be in equilibrium together. In H₂, water sets a far lower potential for O, which wasn't calculated."}}, {"charge": "+1", "starting_structures": "2, of which 2 gave electrons to the conduction band", "no_form": "r²SCAN found none here, and the hybrids weren't tried."}, {"charge": "0", "starting_structures": "39, of which 5 went to another place or bonding and 1 gave electrons to the conduction band", "hydrogen_is": "two H on metals", "hydrogen": [{"nearest_O_Å": 2.453, "its_metals": "In at 1.87 Å (5 O), In at 1.99 Å (5 O)", "other_H_Å": 5.225, "Bader_charge_e": -0.49}, {"nearest_O_Å": 2.305, "its_metals": "In at 1.79 Å (5 O), In at 2.31 Å (5 O)", "other_H_Å": 5.225, "Bader_charge_e": -0.45}], "from_the_chosen_site_Å": 2.86, "film's_change": {"furthest_move": "O by 0.96 Å", "move_over_0.5_Å": "2 O", "bonds_broken": "1 In–O", "bonds_made": "1 In–O and 1 Zn–O"}, "atoms_within_3.5_Å_xyz": "O -0.54 0.81 0.09; In -0.39 -1.25 -0.83; O 1.60 -1.05 0.28; In 1.04 0.54 1.59; H 1.22 1.06 -2.05; H -1.22 -1.06 2.05; In 0.24 2.46 -1.02; O 2.05 1.81 0.14; O -2.57 -0.87 -0.39; In -2.58 1.18 0.26; O -0.90 -0.39 -2.79; O -0.29 -3.16 0.24; O 1.07 -2.13 -2.24; O 0.83 -1.05 3.09; O 0.00 2.01 2.78; In 1.44 -2.73 1.57", "H's_wavenumbers_cm⁻¹": [1600, 1536, 832, 776, 666, 588], "formation_energy_eV": {"r²SCAN": 3.27, "HSE06": 3.09, "DD-PBE0": 3.09, "HISS": 3.38, "HSE06, relaxed": 3.08}, "formation_energy_at_the_chosen_site,_before_it_settles_eV": {"r²SCAN": 4.55, "HSE06": 4.41, "DD-PBE0": 4.4, "HISS": 4.74}, "to_add_for_a_free_energy_eV": {"for its O, against 0.2 bar of O₂": {"100 °C": -0.39}, "for its H, against 0.05 bar of H₂": {"100 °C": 0.6}, "note": "Those two gases can't be in equilibrium together. In H₂, water sets a far lower potential for O, which wasn't calculated."}}], "level_(+2/0)_from_the_conduction_edge_eV": {"r²SCAN": 1.33, "HSE06": 1.17, "DD-PBE0": 0.88, "HISS": 0.84, "HSE06, relaxed": 1.14}, "stable_charge_at_the_conduction_edge,_before_any_hop": {"r²SCAN": "+2", "HSE06": "+2", "DD-PBE0": "+2", "HISS": "+2", "HSE06, relaxed": "+2"}, "those_methods_agree_on_it": true, "formation_energy_of_this_site's_vacancy_with_no_H,_before_any_settling_elsewhere,_by_charge_eV": {"+2": {"r²SCAN": 1.18, "HSE06": 1.28, "DD-PBE0": 1.87, "HISS": 2.29, "HSE06, relaxed": 1.35}, "0": {"r²SCAN": 3.08, "HSE06": 2.96, "DD-PBE0": 3.0, "HISS": 3.62, "HSE06, relaxed": 2.9}}, "energy_of_filling_it_from_H₂,_for_each_H,_with_electrons_at_the_conduction_edge_eV": {"from charge 0 to 0": {"r²SCAN": 0.74, "HSE06": 0.73, "DD-PBE0": 0.7, "HISS": 0.56}, "from charge +2 to 0": {"r²SCAN": 1.69, "HSE06": 1.56, "DD-PBE0": 1.27, "HISS": 1.23}}, "notes": ["At charge +2, the film doesn't go back once the defect is undone, but in r²SCAN stays 0.07 eV over where it began.", "At charge 0, it settled outside the places or the bonding that were searched, and the values are for where it went."], "note_on_the_runs": "A run of rough relaxations has up to four, with the time of all and the steps of the longest.", "run_times": ["rough r²SCAN relaxations of a search, in our DFT code, 19 runs (168 to 169 atoms): 63 to 701 s each on 4 vCPUs (AMD EPYC).", "relaxations with a learned potential, and not DFT, 2 runs (169 atoms): 6 to 14 s each on one shared H100.", "rough r²SCAN relaxations of a search, in our DFT code, 24 runs (168 to 169 atoms): 40 to 559 s each on 8 vCPUs (AMD EPYC, Intel Xeon).", "r²SCAN relaxation and single point, in our DFT code, 5 runs (168 to 169 atoms): 190 to 363 s each on 8 vCPUs (AMD EPYC, Intel Xeon).", "single points in HSE06, DD-PBE0, HISS, with the search for lower states, in our DFT code, 4 runs (168 to 169 atoms): 49 to 52 s each on one H200.", "HSE06 relaxation and single point, in our DFT code, 4 runs (168 to 169 atoms): 20 to 42 s each on one H200.", "r²SCAN force constants by finite differences, in our DFT code, 3 runs (168 to 169 atoms): 219 to 663 s each on 8 vCPUs (AMD EPYC).", "the molecule O₂ in each method, in our DFT code (2 atoms): 246 s on 8 vCPUs (AMD EPYC).", "the molecule H₂ in each method, in our DFT code (2 atoms): 141 s on 8 vCPUs (AMD EPYC).", "single points in r²SCAN, HSE06, DD-PBE0, HISS, with the search for lower states, in our DFT code (168 atoms): 125 s on one H200.", "single points in HSE06, with the search for lower states, in our DFT code (168 atoms): 38 s on one H200."]}